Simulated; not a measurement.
{"formula": "Ba3MgSb2O9", "space_group": "P6_3/mmc", "property": "point defect", "of": {"defect": "La on Ba's site", "site": ["Ba", "2b", 0, 0, 0.25]}, "method": {"name": "r²SCAN supercell at one k-point, searched from several starting structures in PBEsol, relaxed in VASP, given its energies by single points in our DFT code, corrected for its size, and set against HSE06's band edges", "program": "VASP 6.6.1 for the supercells' structures, with our DFT code for their energies, our DFT code for the band edges and the permittivity, and pydefect 0.10.1 for the correction", "known_error": "Twenty donors' levels were 0.15 eV from measured ones on average, but the seven deeper than 0.1 eV were 0.4 off and the worst 1.4; formation energies were 0.5 eV off for Schottky and Frenkel pairs, nearly all in halides, and a like calculation of neutral oxygen vacancies was 0.8 eV off. All those tests but the oxygen vacancies' had VASP's energies for the supercells, and not our DFT code's. The cells weren't relaxed again in our DFT code, which would usually change the energies only slightly."}, "notes": ["Charges from +1 to −1 were calculated, in a supercell of 90 atoms whose images lie 10.1 Å apart. There, at one mean-value k-point, away from Γ, VASP relaxed twelve defect structures with PBEsol, and then, with r²SCAN, the best at each charge that the defect held. A relaxation stops, often at its first step in the second functional, once it is predicted to gain under 4 meV more in the first or 8 meV in the second, and that gain is counted. One that runs out of steps may have up to 50 meV left. The size correction (after Kumagai and Oba) uses a static permittivity of 16 to 20 by axis. Of two sites it is on the one that is lowest at a charge of +1, by 0.06 eV in PBEsol. Its other charges were started only there, and on another site its levels may differ.", "The remaining notes are on the crystal's structure and ground state.", "The gap in r²SCAN is typically 20 to 30% too narrow, by our tests."], "caution": "Some of these results are doubtful; see the notes after them.", "structure": {"cell": {"a": 5.859, "c": 14.459}, "sites": [["Ba", "2b", 0, 0, 0.25], ["Ba", "4f", "1/3", "2/3", 0.0891], ["Mg", "2a", 0, 0, 0], ["Sb", "4f", "1/3", "2/3", 0.6512], ["O", "6h", 0.5185, 0.037, 0.25], ["O", "12k", 0.1692, 0.3384, 0.5837]], "relaxed_in": "r²SCAN", "starting_structure": "a measured one from the Crystallography Open Database"}, "values": {"host_band_gap_eV": 4.82, "stable_charges": null, "transition_levels": [{"charges": "+1/0", "above_valence_band_eV": null, "below_conduction_band_eV": null}, {"charges": "0/-1", "above_valence_band_eV": null, "below_conduction_band_eV": null}], "formation_energy_with_fermi_level_at_valence_band_top_eV": {"+1": -2.02, "0": null, "-1": 6.5}, "formation_energy_with_fermi_level_in_mid_gap_eV": 0.39, "growth_for_these_energies": {"favours_the_defect": "most", "chemical_potentials_from_elements_at_0_K_eV": {"La": -6.05, "Ba": -4.15}, "in_equilibrium_with": ["solid BaSb₂O₆ from the Materials Project", "solid Ba₂Sb₂O₅ from the Materials Project", "solid Ba₂LaSbO₆ from the Materials Project", "solid BaLaMgSbO₆ from our own calculations"]}, "unpaired_electrons": {"+1": 0, "0": 1, "-1": 0}}, "ground_state": {"method": "r²SCAN", "program": "our DFT code", "energy_above_hull_meV_per_atom": 0, "magnetic_order": "none"}, "notes_on_the_results": {"notes": ["Aligned by the mean electrostatic potential, HSE06's valence-band top lies 0.83 eV below r²SCAN's, and its conduction-band bottom 0.29 eV above r²SCAN's, whose gap is 3.70 eV with the supercell's settings. These values leave out spin–orbit coupling, which hardly changes the ground state's gap. Unless it is said below, a deep level stays put while those edges move, so its depth changes by that edge's shift.", "The formation energies and levels are from single points in our DFT code with r²SCAN, at the same k-point, on the structures that VASP relaxed: the perfect cell's and the defect's at charges of +1, 0 and −1, and also as the trapped electron distorts it. The elements' energies are our DFT code's too, as the chemical potentials are. The structures, the spins, the orbitals that decide which states count and the relaxation that follows a capture are VASP's. So are r²SCAN's own gap and band edges above.", "The charges' crossing (+1/−1) lies 4.26 eV above the valence-band top.", "At a charge of +1, it has 12 O at 2.76 to 2.87 Å, where Ba had 12 O at 2.94 Å. At a charge of −1, it has 8 O at 2.47 to 2.95 Å, where Ba had 12 O at 2.94 Å (of which 4 O are now 3.17 to 3.51 Å away), and lies 0.4 Å off the site. At a charge of 0 the defect has the localised electron. 31% of its orbital is on one Sb, with 60% in all on six O nearby. The Sb's 6 bonds to O, of 1.93 to 2.08 Å, lengthen by between 0.05 and 0.25 Å.", "The following capture's numbers are only for information, and aren't settled, since the energy of one of its two charges isn't. At a charge of 0 the defect can capture a hole from the valence-band top, which frees 4.09 eV. The atoms then move, by 3.2 amu^½ Å in mass-weighted distance, and give 1.69 eV to phonons, so the emission peaks at 2.40 eV. Of that relaxation, 0.34 eV is the correction for the cell's size, mostly for the ions' polarisation beyond it. The motion and its forces are only those within the cell. By the forces that set off that motion, the phonons' mean energy is 60 meV, and so the Huang–Rhys factor is 28. That makes the band 0.75 eV wide at half its height in the cold, and 0.83 eV at 300 K. The two states' parabolas cross 0.85 eV up, which is the classical barrier to capture without light. Any error in HSE06's gap passes into these energies.", "Where La has a partly filled d or f shell, its levels are less sure, since r²SCAN misplaces such a shell. At a charge of −1 the extra electrons spread widely from each of the search's usual starting structures that settled in PBEsol, whose conduction band lies too low. So four distorted starting structures were relaxed again at a k-point where that band lies 0.62 eV higher. The lowest structure that kept those electrons localised was relaxed in r²SCAN at the usual k-point, and kept them there too.", "At a charge of 0 the electron is loosely trapped. In our tests such ones came out up to 1.1 eV deeper than in HSE06, so that charge's energy and levels aren't settled.", "These numbers aren't settled, and are only for information. The charges that came out stable are +1, 0 and −1. With the Fermi level at the valence-band top, the formation energy came out at 2.07 eV at a charge of 0. A localised carrier's energy is from an orbital of the distorted cell without it, and moves with its band edge from r²SCAN to HSE06. Counted from the valence-band top, the runs put the level (+1/0) at 4.09 eV and the level (0/−1) at 4.43 eV.", "O₂ is taken as no richer than at 1000 K and 1 bar, and all else is at 0 K. With the Fermi level less than 2.02 eV above the valence-band top its energy is below zero, so it would form until it had pushed the Fermi level back.", "Only the nearest neighbours are listed, so longer bonds may be left out. HSE06 often makes so wide a gap too narrow, by a few tenths of an eV or, in the widest, by over 2 eV, so levels may lie further from one edge or both than is given, and one just inside the true gap may be missed. The edges' error also passes into the formation energies of charged states, and of those with a shallow or localised carrier."]}, "run_times": {"this_property": ["Our DFT code, HSE06 single point with band energies (30 atoms, 32 k-points, bands at 1 k-point): 1.9 min on 16 vCPUs (AMD EPYC).", "Our DFT code, r²SCAN single point with band energies (30 atoms, 50 k-points, bands at 4 k-points): 24 s on 4 vCPUs (AMD EPYC).", "Our DFT code, r²SCAN DFPT Γ-point phonons, permittivity and Born charges with their ground state (30 atoms, 32 k-points, further k-points of its own for the field's response): 2.5 min on 16 vCPUs (Intel Xeon).", "pydefect, finite-size charge corrections, 17 runs: 2 to 5 s each on 4 vCPUs, summing to 46 s.", "Our DFT code, r²SCAN single point, 5 runs (90 atoms, 1 k-point): from 32 s to 2.2 min (both of those: charged cell) on 4 vCPUs (Intel Xeon), summing to 5.0 min.", "Our DFT code, r²SCAN single point with band energies (30 atoms, 50 k-points, bands at 13 k-points): 27 s on 4 vCPUs (Intel Xeon).", "Its runs, timed or not, include those on the perfect crystal, and any on an element, but not those behind its hull of competing phases."]}}